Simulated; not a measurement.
{"formula": "AgAu3Ga", "space_group": "P2_1/m", "property": "optical response and colour of a metal", "method": {"name": "r²SCAN", "program": "dft", "known_error": "In our tests on 21 metals, its reflectance near 633 nm missed the measured one by 4 percentage points in the median, but by 19 to 28 in copper, TiN and AuAl₂, and in an earlier test by 38 in VN."}, "notes": ["The spectrum is that of independent particles, without local fields or spin–orbit coupling. The free electrons' damping isn't calculated, but taken as 0.1 eV. The transitions between bands are smeared by 0.1 eV, and their lifetimes, which would smooth peaks and dips, are left out.", "A reflectance is a flat surface's at normal incidence, and the colour is that of its mirror reflection in daylight. They and ε are means over polarisations. The film is free-standing and has that mean ε, and the sunlight is AM1.5G. The sphere is far smaller than the wavelength, and a value for a range is a mean over photon energy.", "r²SCAN puts the filled d bands of Ag and Au too high, so any transitions from them begin too low, in a true metal by some tenths of an eV.", "The lowest plasmon is taken as the first energy at which ε₁ rises through zero with an ε₂ under 2, or under 5 if that zero is sharp."], "caution": "The crystal's structure or ground state is in some doubt; see the notes after the results.", "values": {"unscreened_plasma_energy_of_free_electrons_eV": 7.03, "least_unscreened_plasma_energy_over_polarisations_eV": 6.55, "polarisation_of_plasmon_and_onset": "in the direction in which the crystal conducts best", "lowest_plasmon_eV": null, "interband_onset_eV": null, "reflectance_percent": {"450 nm": 65, "550 nm": 75, "633 nm": 77, "650 nm": 78}, "permittivity_at_633_nm": {"ε1": -18, "ε2": 14}, "interband_ε2": {"0.5 eV": 92, "0.75 eV": 54, "1 eV": 34, "1.25 eV": 21, "1.5 eV": 19, "2 eV": 13, "3 eV": 6.9, "5 eV": 5.0}, "plasmonic_quality_−ε1/ε2_at_633_nm": 1.3, "colour_CIELAB": {"L*": 89, "a*": -1, "b*": 8, "C*": 8}, "sunlight_absorbed_by_an_opaque_piece_percent": 22, "daylight_through_a_10_nm_film_percent": 30, "width_of_hyperbolic_range_eV": 0.0, "absorption_of_a_small_sphere_in_water_um2_per_um3": {"400 to 700 nm": 21, "700 to 1350 nm": 2.6}, "mean_interband_ε2_from_800_to_2500_nm": 39}, "structure": {"cell": {"a": 6.982, "b": 2.979, "c": 8.758, "beta": 106.55}, "sites": [["Ag", "2e", 0.0537, 0.25, 0.151], ["Au", "2e", 0.2172, 0.25, 0.724], ["Au", "2e", 0.6549, 0.25, -0.0409], ["Au", "2e", 0.7787, 0.25, 0.5572], ["Ga", "2e", 0.4599, 0.25, 0.308]], "relaxed_in": "r²SCAN", "starting_structure": "a calculated one from the Alexandria database"}, "ground_state": {"method": "r²SCAN", "program": "dft", "energy_above_hull_meV_per_atom": 67, "magnetic_order": "none"}, "notes_on_the_results": {"notes": ["The free electrons' plasma energy is 7.03 eV (7.6 along b, 6.9 nearly perpendicular to the ab plane and 6.6 at 7° from a). The plasmon is given for light polarised in the direction in which the crystal conducts best. That polarisation's ε₁ first rises through zero at 8.87 eV, but with an ε₂ of 2.6 that is too damped to count as a plasmon. With such a loss a zero counts only if its width is under a fifth of its energy, and this one's width is more than that energy. That polarisation has no plasmon up to 22 eV.", "For light polarised in the direction in which the crystal conducts best, the ε₂ of the transitions between bands is already over 1 at 0.3 eV, the lowest energy that is looked at, so no onset is given.", "At 633 nm, depending on the polarisation, the reflectance runs from 74 to 80%, a contrast of 6 points.", "The absorption of a small sphere of it in water has no strong, clear peak between 0.5 and 5 eV, but rises to 80 μm² per μm³ by 5 eV. The sphere's plasmon needs ε₁ near −3.5 and a small ε₂.", "The remaining notes are on the crystal's structure and ground state.", "The crystal's relaxation moved far from the starting structure.", "Started from a learned potential's guess instead, DFT relaxes the crystal into another form, with space group P2_1/m and 18.08 Å³ per atom, which is 22 meV per atom lower, and which the energy above the hull doesn't count."]}, "run_times": {"this_property": ["r²SCAN single point with independent-particle optics (10 atoms, 360 k-points, 180-point k-mesh for the optics, 144 bands, k·p interpolation between the k-points): 50 s on 16 vCPUs (AMD EPYC)."]}}